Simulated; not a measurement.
{"formula": "Y3RuAg2", "space_group": "P4/mmm", "property": "optical response and colour of a metal", "method": {"name": "r²SCAN", "program": "dft", "known_error": "In our tests on 21 metals, its reflectance near 633 nm missed the measured one by 4 percentage points in the median, but by 19 to 28 in copper, TiN and AuAl₂, and in an earlier test by 38 in VN."}, "notes": ["The spectrum is that of independent particles, without local fields or spin–orbit coupling. The free electrons' damping isn't calculated, but taken as 0.1 eV. The transitions between bands are smeared by 0.1 eV, and their lifetimes, which would smooth peaks and dips, are left out.", "A reflectance is a flat surface's at normal incidence, and the colour is that of its mirror reflection in daylight. They and ε are means over polarisations. The film is free-standing and has that mean ε, and the sunlight is AM1.5G. The sphere is far smaller than the wavelength, and a value for a range is a mean over photon energy. The dip is the lowest clear local minimum from 390 to 750 nm, and its place is only rough.", "r²SCAN puts the filled d bands of Ag too high, so any transitions from them begin too low, in a true metal by some tenths of an eV.", "The lowest plasmon is taken as the first energy at which ε₁ rises through zero with an ε₂ under 2, or under 5 if that zero is sharp. The strongest peak of energy loss can lie far higher. Over 8 eV ε₁ often grazes zero, so the plasmon can be many eV wide, and another zero could have counted. Its energy hasn't been tested against measurement."], "structure": {"cell": {"a": 3.495, "c": 10.963}, "sites": [["Y", "1a", 0, 0, 0], ["Y", "2g", 0, 0, 0.3506], ["Ru", "1d", 0.5, 0.5, 0.5], ["Ag", "2h", 0.5, 0.5, 0.1728]], "relaxed_in": "r²SCAN", "starting_structure": "a calculated one from the Alexandria database"}, "values": {"unscreened_plasma_energy_of_free_electrons_eV": 4.61, "least_unscreened_plasma_energy_over_polarisations_eV": 4.45, "polarisation_of_plasmon_and_onset": "none, as they are those of the mean ε", "lowest_plasmon_eV": 11.45, "interband_onset_eV": null, "reflectance_percent": {"450 nm": 38, "550 nm": 51, "633 nm": 52, "650 nm": 52}, "permittivity_at_633_nm": {"ε1": -2.5, "ε2": 13}, "dip_in_reflectance": {"wavelength_nm": 390, "reflectance_percent": 34}, "interband_ε2": {"0.5 eV": 47, "0.75 eV": 31, "1 eV": 26, "1.25 eV": 19, "1.5 eV": 16, "2 eV": 13, "3 eV": 7.4, "5 eV": 8.0}, "plasmonic_quality_−ε1/ε2_at_633_nm": 0.19, "colour_CIELAB": {"L*": 76, "a*": -4, "b*": 12, "C*": 12}, "sunlight_absorbed_by_an_opaque_piece_percent": 42, "daylight_through_a_10_nm_film_percent": 36, "width_of_hyperbolic_range_eV": 0.0, "absorption_of_a_small_sphere_in_water_um2_per_um3": {"400 to 700 nm": 25, "700 to 1350 nm": 7.4}, "mean_interband_ε2_from_800_to_2500_nm": 26}, "ground_state": {"method": "r²SCAN", "program": "dft", "energy_above_hull_meV_per_atom": 10, "magnetic_order": "none"}, "notes_on_the_results": {"notes": ["The free electrons' plasma energy is 4.61 eV (4.5 across c and 4.9 along c). The mean ε₁ first rises through zero at 2.80 eV, but with an ε₂ of 7.5 that is too damped to count as a plasmon. The lowest zero that is sharp, or has little loss, is the plasmon at 11.45 eV.", "Up to 8 eV, the mean ε₂ of the transitions between bands has a local peak of 9.6 at 4.0 eV. It is already over 1 at 0.3 eV, the lowest energy that is looked at, so no onset is given. A clear window, in which it stays under 1 just above the plasmon, is looked for only where the plasmon lies under 5 eV.", "At 633 nm, depending on the polarisation, it reflects 50% across c and 56% along c, a contrast of 6 points.", "Between 0.5 and 5 eV, a small sphere of it in water absorbs with its most prominent peak at 2.68 eV, where its cross-section for each volume is 35 μm² per μm³ and ε is −1.1 + 5.5i. By 5 eV that cross-section has risen further, to 62. The sphere's plasmon needs ε₁ near −3.5 and a small ε₂.", "From 5.40 eV to 5.98 eV, ε₁ is negative for one polarisation and positive for another, and that is the widest of several such stretches. But to count as hyperbolic it has to be larger in size than ε₂ in both, and no such range is 0.05 eV wide. Within that stretch it comes nearest at 5.92 eV, where ε is −2.2 + 6.1i across c and 0.17 + 7.3i along c."]}, "run_times": {"this_property": ["r²SCAN single point with independent-particle optics (6 atoms, 486 k-points, 104 bands, k·p interpolation between the k-points): 56 s on 4 vCPUs (AMD EPYC)."]}}